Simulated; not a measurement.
{"formula": "C12H10Cl2N6O8", "space_group": "P-1", "property": "orbital make-up of the electronic states", "method": {"name": "r²SCAN+rVV10, with Löwdin's projections of the states", "program": "our DFT code", "known_error": "In our tests on 61 crystals, our DFT code and VASP agreed within 0.05 eV on a centre and 1 point on a share nine times in ten, but another choice of orbitals often changes a share by 10 to 60% of itself, and typically moves a centre by 0.1 eV, or by 0.3 for an early metal's d and 0.7 for a metal's p."}, "notes": ["Our DFT code projects the states on free atoms' orbitals, made orthogonal by Löwdin's method, and our own script averages over energy, so counts and shares are approximate.", "A shell's centre is the mean energy of the middle 80% of its filled states, over all its element's atoms, and its marks are the means around their 10% and 90% points. Its count includes its share of the bonds, so a formally empty shell has one too.", "Energies are from the valence-band top, and states are counted down to −12 eV. A shell may have gaps between its marks, so its centre is a mean and needn't be a level. Weight in a distant band can pull a mark far out, and the centre too.", "The shares of the highest filled and the lowest empty state are means over any states that are degenerate with them. Those within 0.3 eV can differ, since a flatter band nearby can outweigh that state.", "The rest of the states lies in shells that aren't named, such as most elements' outer s, or in no orbital, as between the atoms."], "caution": "Some of these results are doubtful; see the notes after them.", "structure": {"cell": {"a": 5.406, "b": 8.479, "c": 8.635, "alpha": 86.99, "beta": 87.43, "gamma": 84.06}, "sites": [["C", "2i", 0.0793, 0.3971, 0.164], ["C", "2i", 0.1086, 0.2339, 0.1551], ["C", "2i", 0.1184, 0.5332, 0.7468], ["C", "2i", 0.2347, 0.7914, 0.6713], ["C", "2i", 0.2786, 0.6284, 0.6646], ["C", "2i", 0.3779, 0.9025, 0.5792], ["H", "2i", 0.0202, 0.9763, 0.7737], ["H", "2i", 0.1475, 0.4053, 0.7402], ["H", "2i", 0.2101, 0.4666, 0.1001], ["H", "2i", 0.2525, 0.1708, 0.0847], ["H", "2i", 0.4342, 0.5789, 0.5941], ["O", "2i", 0.0656, 0.8371, 0.1445], ["O", "2i", 0.3492, 0.6823, 0.3058], ["O", "2i", 0.421, 0.6925, 0.0331], ["O", "2i", 0.4654, 0.9185, 0.1763], ["N", "2i", 0.0456, 0.8546, 0.7628], ["N", "2i", 0.263, 0.0478, 0.5476], ["N", "2i", 0.3889, 0.1488, 0.4662], ["Cl", "2i", 0.3282, 0.7819, 0.1652]], "relaxed_in": "r²SCAN+rVV10", "starting_structure": "a measured one from the Crystallography Open Database"}, "values": {"filled_shells": {"C 2p": {"electrons_per_atom": 2.6, "centre_eV": -5.58, "lower_mark_eV": -10.4, "upper_mark_eV": -2.0}, "H 1s": {"electrons_per_atom": 0.6, "centre_eV": -6.62, "lower_mark_eV": -11.1, "upper_mark_eV": -3.9}, "O 2p": {"electrons_per_atom": 4.7, "centre_eV": -3.46, "lower_mark_eV": -8.1, "upper_mark_eV": -1.1}, "N 2p": {"electrons_per_atom": 3.2, "centre_eV": -5.54, "lower_mark_eV": -10.6, "upper_mark_eV": -1.5}, "Cl 3p": {"electrons_per_atom": 1.4, "centre_eV": -7.99, "lower_mark_eV": -8.3, "upper_mark_eV": -6.2}}, "shares_within_0.3_eV_of_the_valence_band_top_percent": {"N 2p": 72, "C 2p": 8, "O 2p": 1, "the rest": 18}, "shares_within_0.3_eV_of_the_conduction_band_bottom_percent": {"N 2p": 78, "C 2p": 18, "O 2p": 1, "the rest": 3}, "shares_of_the_highest_filled_state_percent": {"N 2p": 71, "C 2p": 9, "O 2p": 2, "the rest": 18}, "shares_of_the_lowest_empty_state_percent": {"N 2p": 82, "C 2p": 14, "O 2p": 1, "the rest": 3}}, "ground_state": {"method": "r²SCAN+rVV10", "program": "our DFT code", "energy_above_hull_meV_per_atom": 697, "magnetic_order": "none"}, "notes_on_the_results": {"notes": ["What a shell has below the lowest energy that is counted, as in the 2s bands of N, O and F, is left out, so its count can be short. That limit may run through a band here, so the marks and centres of C 2p, H 1s and N 2p may depend on it.", "The remaining notes are on the crystal's structure and ground state.", "Its volume ends 6% smaller than in the measured structure from which it began. The calculation leaves out thermal and zero-point expansion.", "In our tests on crystals of molecules, so narrow a gap in r²SCAN+rVV10 was typically 25 to 40% narrower than HSE06's, which may itself be too narrow."]}, "run_times": {"this_property": ["Our DFT code, r²SCAN+rVV10 single point with density of states (38 atoms, 45 k-points, 539-point k-mesh for the density of states): 73 s on 16 vCPUs (AMD EPYC)."]}}